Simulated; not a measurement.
{"material": "amorphous Si₉₀H₁₀ at 2.313 g/cm³", "family": "covalent amorphous films", "design": {"base": "Si", "second": "H", "second_percent": 10, "third": null, "third_percent": 0, "fourth": null, "fourth_percent": 0, "packing": 101}, "nominal_atomic_percent": {"H": 10.0, "Si": 90.0}, "method": "One cell of this glass, which learned potentials quenched from the melt and DFT then relaxed. One cell's values scatter about the glass's. Springs hindered gas molecules from forming while it was hot, and where there is Si they also hinder any O from bonding to C or H. The density is an input. So fast a quench leaves far more dangling bonds than a real film has, and the composition may really crystallise or unmix. VASP then calculated the cells in r²SCAN+rVV10 at one k-point, without spin. A cell counts as relaxed if no force is over 0.15 eV/Å. A learned potential proposes how the ions follow a strain or a field, and directions in which it slides are pinned. That can leave one cell's modulus a fifth too high. The moduli are Voigt's averages, an upper bound. Neighbours are counted within 0.4 Å of the sum of their covalent radii but not across four-membered rings, and their means are over the atoms other than hydrogen. The mean bond length averages each kind of bond's median, and leaves out bonds to hydrogen. The formation energy is from the elements' crystals and molecules, whose runs had their own cutoff and k-meshes, with no correction. The electrons' responses are plain r²SCAN's. The spectrum is of independent electrons on a finer mesh, with the empty bands raised by HSE06's shift. The index is at 633 nm, from ε∞ in a finite field, with that spectrum's dispersion. A defect's absorption can pull a cell's index below √ε∞.", "check_against_measurements": {"summary": "Against measurements on deposited films, at their measured densities, this method's mean error, and its root-mean-square error in a change, were: Young's modulus 15% high and 31% (9 cases, and 4 with no value); index 31% high and 76% (10 cases, and 7 with no value); dielectric constant κ 4% low and 23% (13 cases, and 1 with no value). Over amorphous materials of all sorts, they were 1% high and 2% for 50 bond lengths, and 1% high and 13% for 53 coordination numbers. The index did no better than predicting no change. No formation energy or thermal conductivity was compared.", "properties": {"Young's modulus": {"bar": "missed, with an error in a change of 31%, against a bar of 22% and 143% for predicting no change", "least_change_taken_as_resolved": "37%"}, "dielectric constant κ": {"bar": "missed, with an error in a change of 23%, against a bar of 15% and 40% for predicting no change", "least_change_taken_as_resolved": "27%"}, "mean bond length": {"bar": "missed, with an error in a change of 2.7% among films, against a bar of 2% and 22% for predicting no change", "least_change_taken_as_resolved": "4%"}, "mean coordination number": {"bar": "missed, with an error in a change of 13% (15% among films), against a bar of 10% and 69% for predicting no change", "least_change_taken_as_resolved": "17%"}}, "failed": {"refractive index": "an error in a change of 76%, against a bar of 3.5% and 18% for predicting no change"}}, "atoms_in_the_cell": {"H": 12, "Si": 99}, "density_g_per_cm3": 2.313, "youngs_modulus_gpa": 108.406, "mean_coordination": 4.02, "mean_bond_length_angstrom": 2.343, "formation_energy_ev_per_atom": 0.273, "pressure_gpa": 1.611, "bulk_modulus_gpa": 78.642, "shear_modulus_gpa": 42.671, "hse06_gap_between_levels_at_gamma_ev": 0.309, "failures": ["It gave no response to a field. Its ε∞ was very uneven or far too large, as a level in the gap can make it, and is left out."], "structure_from_the_learned_potential": {"cubic_cell_side_angstrom": 12.609, "positions_angstrom": {"H": [[11.142, 10.103, 0.342], [8.575, 5.364, 3.742], [1.937, 12.077, 8.115], [0.278, 8.298, 4.129], [3.912, 11.858, 5.858], [5.444, 8.613, 3.389], [0.048, 12.09, 11.844], [12.4, 11.873, 8.259], [3.129, 1.78, 0.901], [1.623, 3.263, 4.665], [1.379, 10.246, 0.682], [11.484, 4.802, 4.186]], "Si": [[11.666, 2.402, 12.578], [8.945, 7.798, 3.96], [5.262, 8.045, 5.915], [3.608, 11.48, 2.18], [4.971, 7.235, 8.186], [8.644, 10.099, 3.547], [5.296, 0.552, 10.224], [6.476, 6.856, 0.933], [5.69, 0.708, 7.873], [11.608, 10.605, 8.292], [3.019, 8.357, 5.145], [10.817, 3.349, 3.613], [1.386, 5.905, 2.762], [4.671, 10.044, 0.663], [12.183, 8.811, 2.906], [0.536, 5.526, 8.927], [10.591, 1.799, 10.523], [6.525, 11.468, 0.235], [12.345, 9.363, 6.466], [4.583, 11.427, 7.135], [9.695, 12.381, 11.3], [7.378, 12.019, 10.613], [0.257, 6.433, 12.254], [9.644, 12.25, 0.988], [8.877, 2.519, 8.951], [1.53, 9.366, 1.878], [6.065, 6.544, 11.266], [3.625, 8.996, 11.434], [4.548, 2.156, 6.362], [7.088, 3.783, 9.797], [12.007, 6.817, 1.786], [2.684, 2.732, 7.641], [1.881, 8.69, 7.159], [12.067, 5.92, 5.418], [2.095, 0.906, 9.227], [5.322, 0.007, 3.217], [1.735, 6.306, 4.999], [4.987, 8.188, 2.034], [12.503, 9.513, 10.169], [7.087, 4.606, 1.425], [3.458, 3.625, 9.787], [8.575, 1.259, 2.199], [8.004, 0.423, 8.421], [12.203, 1.487, 3.652], [2.616, 0.401, 0.628], [5.562, 5.031, 4.113], [10.793, 10.272, 11.507], [0.335, 2.39, 7.172], [0.493, 11.049, 5.02], [11.05, 10.717, 3.702], [11.841, 4.466, 7.181], [7.35, 9.821, 9.864], [12.008, 7.12, 10.208], [9.703, 6.746, 1.84], [5.006, 4.406, 6.269], [6.428, 0.908, 1.403], [9.727, 6.948, 9.767], [2.154, 10.401, 10.408], [9.485, 11.367, 7.592], [2.677, 10.632, 8.193], [7.648, 4.176, 3.68], [8.448, 8.194, 0.533], [12.379, 0.577, 5.75], [8.213, 5.49, 10.904], [9.504, 3.922, 7.118], [10.306, 12.167, 5.577], [6.187, 5.203, 8.101], [8.287, 10.381, 1.307], [1.75, 2.305, 3.511], [4.024, 1.754, 4.081], [5.592, 2.978, 0.719], [12.604, 1.807, 9.372], [3.149, 12.457, 11.018], [2.597, 6.669, 8.293], [8.579, 0.679, 4.534], [3.863, 5.825, 10.44], [10.001, 3.007, 1.457], [5.294, 2.759, 10.978], [0.677, 4.1, 12.475], [9.013, 2.884, 5.058], [6.98, 6.75, 4.888], [8.031, 9.588, 7.662], [2.581, 6.97, 12.051], [10.672, 7.773, 5.727], [11.612, 12.376, 2.183], [5.487, 8.479, 10.104], [9.074, 8.771, 11.012], [6.989, 11.51, 4.539], [0.3, 0.392, 0.393], [2.807, 5.011, 6.629], [9.11, 4.914, 0.453], [1.192, 3.656, 10.268], [9.225, 7.574, 7.566], [2.813, 7.408, 1.705], [2.038, 3.921, 1.846], [2.402, 10.302, 3.823], [6.24, 10.109, 6.275], [4.288, 3.668, 2.584], [8.01, 5.783, 6.826]]}}, "structure_relaxed_by_dft": {"cubic_cell_side_angstrom": 12.609, "positions_angstrom": {"H": [[11.169, 10.06, 0.39], [8.632, 5.249, 3.607], [1.715, 11.752, 7.581], [0.156, 8.203, 4.169], [3.942, 11.852, 5.815], [5.444, 8.584, 3.346], [0.148, 12.073, 11.805], [12.354, 12.007, 8.392], [3.136, 1.739, 0.987], [1.586, 3.316, 4.656], [1.392, 10.261, 0.74], [11.406, 4.624, 3.925]], "Si": [[11.697, 2.382, 12.561], [9.065, 7.73, 4.001], [5.355, 8.105, 5.869], [3.647, 11.453, 2.306], [5.098, 7.317, 8.105], [8.672, 10.05, 3.602], [5.267, 0.513, 10.253], [6.425, 6.794, 0.899], [5.662, 0.723, 7.9], [11.616, 10.702, 8.344], [3.075, 8.372, 5.184], [10.788, 3.306, 3.587], [1.299, 5.883, 2.78], [4.641, 10.045, 0.685], [12.156, 8.779, 2.918], [0.307, 5.619, 8.586], [10.59, 1.78, 10.531], [6.513, 11.437, 0.254], [12.413, 9.407, 6.569], [4.58, 11.454, 7.127], [9.701, 12.341, 11.309], [7.387, 12.032, 10.631], [0.25, 6.469, 12.184], [9.639, 12.214, 0.994], [8.867, 2.512, 8.934], [1.512, 9.385, 1.948], [6.008, 6.544, 11.232], [3.593, 9.063, 11.393], [4.519, 2.164, 6.404], [7.079, 3.779, 9.761], [11.988, 6.836, 1.718], [2.635, 2.914, 7.533], [1.977, 8.667, 7.243], [12.459, 6.195, 6.241], [2.221, 1.38, 9.78], [5.34, 0.058, 3.251], [1.819, 6.347, 4.991], [4.954, 8.14, 2.005], [12.483, 9.536, 10.176], [7.093, 4.544, 1.319], [3.383, 3.589, 9.703], [8.561, 1.248, 2.134], [7.983, 0.423, 8.438], [12.209, 1.474, 3.607], [2.626, 0.347, 0.798], [5.627, 5.02, 4.106], [10.791, 10.24, 11.555], [0.366, 2.243, 7.2], [0.499, 11.041, 5.046], [11.069, 10.686, 3.695], [11.693, 4.19, 7.053], [7.348, 9.846, 9.9], [11.999, 7.134, 10.127], [9.703, 6.7, 1.816], [5.067, 4.395, 6.264], [6.404, 0.91, 1.383], [9.699, 6.97, 9.779], [2.114, 10.488, 10.358], [9.478, 11.373, 7.616], [2.638, 10.709, 8.129], [7.647, 4.103, 3.55], [8.394, 8.162, 0.577], [12.386, 0.552, 5.703], [8.18, 5.5, 10.871], [9.398, 3.854, 7.033], [10.314, 12.141, 5.598], [6.24, 5.236, 8.077], [8.26, 10.354, 1.359], [1.735, 2.341, 3.505], [4.011, 1.806, 4.099], [5.529, 2.961, 0.678], [12.604, 1.738, 9.402], [3.143, 12.45, 11.19], [2.812, 6.701, 8.359], [8.626, 0.619, 4.458], [3.749, 5.808, 10.494], [10.004, 2.981, 1.412], [5.265, 2.757, 10.917], [0.688, 4.126, 12.39], [8.935, 2.82, 4.985], [7.033, 6.764, 4.862], [8.024, 9.597, 7.689], [2.55, 7.045, 12.084], [10.781, 7.789, 5.883], [11.626, 12.338, 2.164], [5.485, 8.509, 10.099], [9.04, 8.764, 11.059], [7.014, 11.532, 4.541], [0.329, 0.352, 0.387], [2.896, 5.086, 6.627], [9.129, 4.892, 0.383], [1.067, 3.763, 10.098], [9.221, 7.603, 7.588], [2.756, 7.407, 1.758], [2.036, 3.936, 1.813], [2.414, 10.296, 3.901], [6.265, 10.169, 6.295], [4.286, 3.721, 2.569], [8.055, 5.797, 6.799]]}}, "run_times": ["melt and quenches on learned NEPs in LAMMPS, and an anneal on PET-MAD-S 1.6, 6 runs (105 to 111 atoms): 2,386 to 4,616 s each on 4 vCPUs (AMD EPYC, Intel Xeon).", "r²SCAN+rVV10 relaxation in VASP, 6 runs (105 to 111 atoms): 187 to 644 s each on 16 vCPUs (AMD EPYC, Intel Xeon).", "r²SCAN response to a field in VASP, with no result: 55 s on 16 vCPUs (AMD EPYC).", "r²SCAN+rVV10 elastic constants in VASP, 6 runs (105 to 111 atoms): 444 to 885 s each on 16 vCPUs (AMD EPYC, Intel Xeon).", "HSE06 levels in VASP, 4 runs (105 to 111 atoms): 54 to 102 s each on 16 vCPUs (AMD EPYC, Intel Xeon).", "r²SCAN optical spectrum in VASP, 4 runs (105 to 111 atoms): 185 to 271 s each on 16 vCPUs (AMD EPYC, Intel Xeon).", "r²SCAN response to a field in VASP, 3 runs (105 to 111 atoms): 607 to 800 s each on 16 vCPUs (Intel Xeon).", "r²SCAN+rVV10 force constants in VASP, 3 runs (105 to 111 atoms): 320 to 567 s each on 16 vCPUs (AMD EPYC, Intel Xeon)."]}